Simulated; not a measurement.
{"step": "BC* → B* + C*", "face": "Al₃Sc(111)", "about": "Part of a survey of atoms and small clusters of C, B, Si and P, some with N or O, which a precursor or co-reactant might leave in the thermal atomic layer deposition of Al3Sc on itself. The slab was cut from the crystal at rev-vdW-DF2's lattice (a = 4.094 Å), and is 7.3 Å thick, with its lowest 50% of atoms held and Al and Sc outermost. In rev-vdW-DF2 it had the lowest surface energy of 9 endings of 5 low-index faces that aren't polar, each in its smallest cell, at chemical potentials midway between those of the film's equilibria with its two neighbouring solids. In rev-vdW-DF2's tests of this slab with Cl, CO and an adatom, a finer k-mesh than the energies' moved an energy of adsorption by up to 0.03 eV (2.3%), a wider cell (where the site was the same) by 0.04 eV (2.8%), and more held layers by 0.11 eV (7.6%), where the percentages are of those energies' mean size.", "method": "Plane-wave PAW DFT in our DFT code. rev-vdW-DF2 made the structures and vibrations, from starts that learned potentials proposed, and r²SCAN+rVV10, optB88-vdW and RPBE are single points on those structures. optB88-vdW is close kin to rev-vdW-DF2, so their agreement shows little, and RPBE has no dispersion, so it binds large fragments too weakly. A star marks what is adsorbed. Each fragment is alone in its cell on a clean face, where a film that grows is crowded and rough. Energies are electronic, with no zero-point energy unless they say so. The slab is Al48Sc16, with its lowest 32 atoms held, in a cell of 1.16 nm² by 20 Å, with a dipole correction. Its k-mesh is 2×2 shifted for structures and 3×3 shifted for energies, which are extrapolated from a Gaussian smearing of 0.2 eV. Each energy had a search for lower electronic states. rev-vdW-DF2's also tested for a magnet, and the other methods have spin only where it found one. Wavenumbers are with the slab held still, so by the reduced mass the stretch of a bond to one of its atoms is too low, by up to about half where that atom is much the lighter. Reactants and products are each at their lowest found, and apart, from runs that aren't among those timed here. Atoms count as bonded within 1.22 times the sum of their covalent radii plus 0.1 Å, and hollows of different stacking aren't told apart.", "search": "The learned potential PET-MAD began 18 scans and 40 guesses with the bonds half made, and refined the lowest, which it also tried at 24 other places. Another learned potential climbed from 32 copies of the lowest tops. DFT tried 1 of the lowest paths, and a lower one may exist. Moves between sites and conformers are taken to be faster than the step. One calculator jumped between all these structures, which is the likely cause of any warning on its trajectory's energy.", "known_errors": ["Against 15 barriers of small molecules on Ru, Rh, Ir and NiAl, derived from measurements (three are those of functionals that match molecular beams, one of them RPBE), the mean absolute error was 0.41 eV (46% of the mean size) in rev-vdW-DF2, 0.50 (55%) in r²SCAN+rVV10, 0.35 (39%) in optB88-vdW and 0.16 (18%) in RPBE. On average rev-vdW-DF2 put the 7 from the gas 0.56 eV (77%) too low, the 5 splittings on the surface 0.29 eV (31%) too low and the 3 recombinations 0.28 eV (22%) too high. In rev-vdW-DF2, 29 differences between them of over 0.2 eV (0.87 on average) were 58% off, and 86% had the right sign. So rev-vdW-DF2 missed our pass mark (0.2 eV and 25%, with differences under 50% off and 85% right in sign). RPBE met it. Trends between faces are barely tested. No measured case had a halogen, a precursor or a large ligand, or was on Mo or a silicide.", "No measured case had B, Si, P, a bare cluster or a C–C scission, and the error in an energy of formation grows with each atom.", "A random 162 steps were searched again on PET-MAD alone, about three times as hard and from another seed. In rev-vdW-DF2 its top was over 0.1 eV lower (about 14% of a typical barrier) in 24, and that much higher in 11. Only 10 of the lower ones were converged saddles that lead to the products, and those were at most 0.5 eV lower.", "As a test of the program alone, VASP made r²SCAN+rVV10 single points on the same structures for 1099 steps of smaller fragments without spin. Its barriers differed from our DFT code's by a mean 0.004 eV (0.6% of their mean size), and by at most 0.03."], "outcome": "The top is a saddle that was converged on DFT's forces, with a negative curvature along its mode. DFT relaxations from its two sides gave the structures before and after it. Those could stop at 0.05 eV/Å, so either may be a shelf and no true minimum.", "top_above_the_reactants_eV": {"rev-vdW-DF2": 1.02, "r²SCAN+rVV10": 1.18, "optB88-vdW": 1.03, "RPBE": 1.13, "range": "0.16 eV, 15% of their mean size (0.16 eV without RPBE)"}, "reaction_energy_eV": {"rev-vdW-DF2": 0.24, "r²SCAN+rVV10": 0.48, "optB88-vdW": 0.26, "RPBE": 0.42, "range": "0.24 eV, 69% of their mean size (0.24 eV without RPBE)", "signs": "agree"}, "rates": {"about": "By transition-state theory, at kT/h over the highest in free energy of the top and the two sides, with no tunnelling, diffusion or count of equivalent paths. Where two fragments meet, a constant is per site, and is to be multiplied by both coverages. The adsorbate's atoms vibrate harmonically on a rigid slab, with imaginary modes and those under 50 cm⁻¹ raised to that, which understates the entropy of what is loosely bound.", "°C": [200, 300, 400], "forward": {"rev-vdW-DF2_zero_point_change_to_the_top_eV": -0.05, "rev-vdW-DF2_prefactor_over_the_top_at_300_°C_per_s": "5.3e+12", "log10_rate_constant_per_s": {"rev-vdW-DF2": [2.4, 4.2, 5.5], "r²SCAN+rVV10": [0.7, 2.8, 4.3], "optB88-vdW": [2.3, 4.2, 5.5], "RPBE": [1.2, 3.2, 4.7], "range": [1.7, 1.4, 1.2], "range_without_RPBE": [1.7, 1.4, 1.2]}}, "backward": {"rev-vdW-DF2_zero_point_change_to_the_top_eV": -0.01, "rev-vdW-DF2_prefactor_over_the_top_at_300_°C_per_s": "5.0e+12", "log10_rate_constant_per_s": {"rev-vdW-DF2": [4.6, 6.0, 7.0], "r²SCAN+rVV10": [5.3, 6.6, 7.5], "optB88-vdW": [4.7, 6.1, 7.1], "RPBE": [5.3, 6.6, 7.5], "range": [0.7, 0.6, 0.5], "range_without_RPBE": [0.7, 0.6, 0.5]}}}, "in_rev-vdW-DF2": {"apart": {"BC*": "B to 3 Al and 1 Sc; C to 2 Al and 1 Sc", "B*": "B to 5 Al and 3 Sc", "C*": "C to 4 Al and 2 Sc"}, "along_the_path": {"before": {"eV_against_the_top_on_the_structures_mesh": -0.41, "parting_B1–C2_Å": 1.6, "bonded": "B to 3 Al and 1 Sc; C to 3 Al and 2 Sc"}, "top": {"eV_against_the_top_on_the_structures_mesh": 0.0, "parting_B1–C2_Å": 2.26, "bonded": "B to 3 Al and 1 Sc; C to 4 Al and 2 Sc"}, "after": {"eV_against_the_top_on_the_structures_mesh": -0.35, "parting_B1–C2_Å": 2.93, "bonded": "B to 3 Al and 2 Sc; C to 4 Al and 2 Sc"}}, "at_the_top": {"bonds_to_the_slab_Å": {"B1–Al(s)": [2.08, 2.09, 2.09], "B1–Sc(s)": [2.73], "C2–Al(s)": [2.1, 2.1, 2.16, 2.17], "C2–Sc(s)": [2.17, 2.18]}, "bader_charge_e": -4.51, "bader_charges_e": {"B1": -1.9, "C2": -2.62}, "work_function_eV": {"clean": 4.43, "with_it": 4.34}, "d_band_centre_of_the_bonded_atoms_when_clean_eV": 1.93, "largest_move_of_a_slab_atom_Å": 0.45, "wavenumbers_cm-1": "88i 368 480 498 533 570", "structure_Å": "B1 0.00 0.00 0.27; C2 0.00 1.73 -1.18; Sc(s) 0.01 -0.02 -2.46; Al(s) 0.01 -2.03 -0.22; Al(s) -1.68 1.23 0.08; Al(s) 1.69 1.22 0.09; Al(s) 1.45 2.56 -2.46; Al(s) -1.43 2.57 -2.46; Sc(s) 0.01 3.60 -0.05"}}, "doubts": ["Some of these results are doubtful; see the notes after them."], "notes_on_the_results": {"doubts": ["B* moves an atom of the slab by 1.28 Å, so it doesn't simply lie on the face as that was cut.", "B* has an atom of B sunk below the slab's outer ones, and lies 0.09 eV in rev-vdW-DF2 under its lowest pose without that. Sites under a face weren't sought, so another face's or fragment's may have been missed.", "C* has an atom of C sunk below the slab's outer ones, and lies 0.60 eV in rev-vdW-DF2 under its lowest pose without that. Sites under a face weren't sought, so another face's or fragment's may have been missed."]}, "run_times": ["a search for a fragment's poses with the learned potential PET-MAD (66 atoms): 122 s on 16 vCPUs (Intel Xeon).", "a search for a step's saddles with the learned potential PET-MAD (66 atoms): 316 s on 16 vCPUs (AMD EPYC).", "rev-vdW-DF2 search for a saddle and its ends in our DFT code, with the learned potential PET-MAD choosing the steps (66 atoms): 200 s on 16 vCPUs (AMD EPYC).", "rev-vdW-DF2 relaxation of a slab in our DFT code (64 atoms): 17 s on 16 vCPUs (AMD EPYC).", "rev-vdW-DF2 single point on a slab in our DFT code, with a search for lower electronic states, 3 runs (64 to 66 atoms): 16 to 190 s each on 16 vCPUs (AMD EPYC).", "r²SCAN+rVV10 single point on a slab in our DFT code, with a search for lower electronic states, 2 runs (64 to 66 atoms): 58 to 102 s each on 16 vCPUs (AMD EPYC).", "optB88-vdW single point on a slab in our DFT code, with a search for lower electronic states, 2 runs (64 to 66 atoms): 30 to 53 s each on 16 vCPUs (AMD EPYC, Intel Xeon).", "RPBE single point on a slab in our DFT code, with a search for lower electronic states, 2 runs (64 to 66 atoms): 22 to 46 s each on 16 vCPUs (AMD EPYC, Intel Xeon).", "searches for saddles and their ends with a learned potential, and not DFT (66 atoms): 23 s on one shared H100.", "rev-vdW-DF2 force constants of an adsorbate by finite differences in our DFT code (66 atoms): 95 s on 16 vCPUs (Intel Xeon)."]}